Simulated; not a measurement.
{"formula": "Tl4Ta2S11", "space_group": "P-1", "property": "spin–orbit splittings at the band edges", "method": {"name": "r²SCAN with spin–orbit coupling", "program": "dft", "known_error": "In our tests on 11 semiconductors with no atom heavier than tellurium, r²SCAN's split-off energies were typically 5% under the measured ones (in Carrier and Wei, arXiv:cond-mat/0403409), while its gaps are usually too narrow, and its spin splittings have had only one test against measurement (Sakano et al., arXiv:1205.3005)."}, "notes": ["The bands, and so the gap, were made self-consistent with spin–orbit coupling, with no atom moved.", "The crystal has an inversion, which with time reversal keeps every level twofold, so no band's spins are split.", "Coordinates of k are in the reciprocal axes of the conventional cell.", "The remaining notes are on the crystal's structure and ground state.", "The gap in r²SCAN+rVV10 is typically 20 to 30% too narrow, by our tests."], "structure": {"cell": {"a": 7.716, "b": 8.872, "c": 13.251, "alpha": 73.02, "beta": 88.76, "gamma": 85.9}, "sites": [["Tl", "2i", 0.0035, 0.278, 0.3834], ["Tl", "2i", 0.2494, 0.5902, 0.9169], ["Tl", "2i", 0.2819, 0.0278, 0.9316], ["Tl", "2i", 0.4347, 0.2391, 0.522], ["Ta", "2i", 0.1644, 0.8887, 0.3105], ["Ta", "2i", 0.3824, 0.631, 0.198], ["S", "2i", 0.0295, 0.3208, 0.616], ["S", "2i", 0.0966, 0.9337, 0.7484], ["S", "2i", 0.1028, 0.5589, 0.1532], ["S", "2i", 0.1081, 0.8003, 0.1318], ["S", "2i", 0.1322, 0.1381, 0.1693], ["S", "2i", 0.2296, 0.9593, 0.4571], ["S", "2i", 0.2307, 0.5989, 0.3903], ["S", "2i", 0.3826, 0.5156, 0.685], ["S", "2i", 0.4583, 0.3467, 0.257], ["S", "2i", 0.4666, 0.8675, 0.2465], ["S", "2i", 0.4813, 0.2994, 0.9636]], "relaxed_in": "r²SCAN+rVV10", "starting_structure": "a measured one from the Crystallography Open Database"}, "values": {"r²SCAN_gap_without_the_coupling_eV": 1.6, "r²SCAN_gap_with_the_coupling_eV": 1.56, "valence_top_at": "near k = (−0.15, 0.17, 0.02)", "conduction_bottom_at": "near k = (−0.25, 0.46, 0.46)", "valence_spin_splitting_meV": 0, "valence_spin_splitting_coefficient_α_eV_Å": 0, "conduction_spin_splitting_meV": 0, "conduction_spin_splitting_coefficient_α_eV_Å": 0}, "ground_state": {"method": "r²SCAN+rVV10", "program": "dft", "energy_above_hull_meV_per_atom": 0, "magnetic_order": "none"}, "notes_on_the_results": {"notes": ["Without the coupling, neither edge is a threefold level that lies clear of the other bands, so no split-off energy is given."]}, "run_times": {"this_property": ["r²SCAN single point, 2 runs (34 atoms): 11 s (18 k-points) and 39 s (60 k-points) on 16 vCPUs (Intel Xeon).", "r²SCAN single point with band energies, 4 runs (34 atoms, 18 k-points): from 27 s (bands at 45 k-points) to 44 s (bands at 83 k-points) on 16 vCPUs, summing to 2.4 min.", "r²SCAN+SOC single point with band energies (34 atoms, 18 k-points, with a search for the band edges over many further k-points): 57 s on 16 vCPUs (Intel Xeon).", "Together these used 66 vCPU-minutes."]}}